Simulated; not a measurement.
{"reaction": "Ru(allyl)2(CO)2 → Ru(allyl)(CO)2 + allyl", "what": "Loss of allyl from bis(allyl)dicarbonylruthenium as a radical, in the gas", "ligands": {"allyl": "allyl", "CO": "carbonyl"}, "about": "Each species is calculated as one uncharged molecule in vacuum, in its lowest form found, whatever its form in a real solid, liquid or vapour. Molecules are chosen to fill series, and some have never been made.", "series": ["Loss of X from Ru(CO)2X2 as a radical, in the gas"], "method": {"program": "The DFT code, in Gaussian basis sets, with all electrons and scalar relativity (X2C).", "structures": "Shapes, conformers and spins were searched with the learned potential OrbMol-v2. The lowest few of each spin were then relaxed in PBE0-D3(BJ), which also gave the harmonic vibrations. That used x2c-TZVPPall on C and H, and the energies' basis on other atoms.", "energies": "Single points on those structures, each with a search for lower electronic states, in x2c-TZVPPall (quadruple zeta from K on) with added diffuse functions, and with no counterpoise correction. Open shells are unrestricted, and so is a singlet where that lowers it. Each species has the spin that is lowest in ωB97M-V, which is the main method. ωB97M(2) is a double hybrid. Its second-order term can fail badly for a partly filled d shell, above all in the first row.", "CCSD(T)": "On restricted Hartree–Fock orbitals, in x2c-TZVPPall, plus MP2's change on going to x2c-QZVPPall with added diffuse functions. Hf to Hg instead have cc-pwCVTZ-PP and cc-pwCVQZ-PP, with core potentials. The valence is correlated, with any shells just under it, and the rest is frozen. It isn't extrapolated to a complete basis. Where CCSD(T)'s reference wasn't Hartree–Fock's lowest determinant, both runs of MP2 kept that reference, by maximum overlap. ", "thermal_terms": "An ideal gas at 1 bar, of rigid rotors with PBE0-D3(BJ)'s unscaled harmonic vibrations. The entropy of modes under about 100 cm⁻¹ is damped by Grimme's formula. Only one conformer counts, so entropies and free energies of floppy molecules are rough. All the methods share these terms, and the spin–orbit shift.", "charges_and_bond_orders": "Intrinsic charges and spin populations come from the DFT code's own form of intrinsic atomic orbitals, and bond orders are Wiberg–Mayer indices in similar orbitals.", "spin_orbit_coupling": "Its shift is that of self-consistent two-component PBE0, in a triple-zeta basis with spin–orbit core potentials on heavy atoms. A light degenerate radical has its first-order lowering instead, and a free F, Cl or Br atom has its hydride's shift plus that lowering (an atom's from the DFT code's built-in PBE atom)."}, "check_against_measurements": "This reaction counts as unchecked, as the check had too few cases like it. On 30 measured transition metals' bond enthalpies (nearly all to F, Cl or methyl, and none of them to Zr or Hf), ωB97M-V is off by a mean of 18 kJ/mol (4.8%), and passes the marks that were set beforehand.", "check_of_the_search": "Of 139 random reactions that were searched again, with 2.5 times the effort and other random starts, 0 of 263 species and 2 of 32 saddles came out over 4 kJ/mol lower. The largest fall in a barrier was 41 kJ/mol (13%). The reaction enthalpies moved by a mean of 0.1 kJ/mol (0.04%). That leaves out 1 whose repeat hadn't ended.", "doubts": ["Some of these results are doubtful; see the notes after them."], "products_less_reactants": {"enthalpy_at_298_K_kJ_per_mol": {"ωB97M-V": 238.2, "PBE0-D3(BJ)": 227.6, "r²SCAN-D4": 221.9, "ωB97M(2)": 281.6, "CCSD(T)": 262.6}, "agreement": "The 5 values agree on its sign. They span 60 kJ/mol, or 25% of ωB97M-V's.", "its_parts_kJ_per_mol": {"ωB97M-V electronic energy": 253.4, "spin–orbit shift": -0.5, "PBE0-D3(BJ) zero-point energy": -18.7, "heating to 298 K": 4.0}, "PBE0-D3(BJ)_entropy_at_298_K_J_per_mol_K": 208, "ωB97M-V_Gibbs_energy_at_1_bar_kJ_per_mol": {"298 K": 176, "500 K": 134, "700 K": 92}, "D3(BJ)_dispersion's_part_of_PBE0's_value_kJ_per_mol": 19.8}, "the_broken_bond_in_PBE0-D3(BJ)": {"ligand": "allyl", "binds": "by 3 of its 3 possible donor atoms", "distances_Å": {"Ru–C": [2.17, 2.24, 2.265]}, "sum_of_those_bonds'_orders": 1.1, "ligand's_intrinsic_charge_e": -0.26, "ligand's_Bader_charge_e": -0.2, "electronic_energy_to_part_the_unrelaxed_fragments_kJ_per_mol": 360, "their_relaxation_afterwards_kJ_per_mol": {"the rest": -76, "the ligand": -41}}, "ceilings_on_the_rate": {"method": "A rough ceiling, as no path was searched: the equilibrium constant, times the rate at which the two products would rejoin if every collision of hard spheres 5 Å across did so, and at most kT/h. A barrier to rejoining, a change of spin or the need to line up makes the real rate lower, perhaps by powers of ten. It's the forward rate alone, in the high-pressure limit, so a small molecule at a reactor's pressure can be far slower, and a surface far faster. The rates aren't checked against measurements, and an error of 10 kJ/mol changes one 8-fold at 300 °C. The methods share their entropies, whose error can be tenfold too, and isn't in the spread.", "200 °C": {"log10_of_the_rate_per_s": {"ωB97M-V": -5.6, "PBE0-D3(BJ)": -4.4, "r²SCAN-D4": -3.8, "ωB97M(2)": -10.4, "CCSD(T)": -8.3}, "spread_across_methods_in_powers_of_ten": 6.6, "in_ωB97M-V": {"set_by": "the products' parting", "ΔH_kJ_per_mol": 238, "log10_of_the_prefactor_of_exp(−ΔH/RT)_per_s": 20.7}}, "300 °C": {"log10_of_the_rate_per_s": {"ωB97M-V": -1.0, "PBE0-D3(BJ)": -0.1, "r²SCAN-D4": 0.5, "ωB97M(2)": -5.0, "CCSD(T)": -3.3}, "spread_across_methods_in_powers_of_ten": 5.4, "in_ωB97M-V": {"set_by": "the products' parting", "ΔH_kJ_per_mol": 237, "log10_of_the_prefactor_of_exp(−ΔH/RT)_per_s": 20.6}}, "400 °C": {"log10_of_the_rate_per_s": {"ωB97M-V": 2.2, "PBE0-D3(BJ)": 3.0, "r²SCAN-D4": 3.4, "ωB97M(2)": -1.2, "CCSD(T)": 0.3}, "spread_across_methods_in_powers_of_ten": 4.6, "in_ωB97M-V": {"set_by": "the products' parting", "ΔH_kJ_per_mol": 236, "log10_of_the_prefactor_of_exp(−ΔH/RT)_per_s": 20.5}}}, "species": [{"species": "Ru(allyl)2(CO)2", "name": "bis(allyl)dicarbonylruthenium", "formula": "C8H10O2Ru", "spin": "singlet", "spins_tried": ["singlet", "triplet", "quintet"], "starts_relaxed": {"by the learned potential": 46, "by DFT, until clearly higher": 8}, "in_PBE0-D3(BJ)": {"bonds_to_the_centre": [{"ligand": "allyl", "count": 2, "binds": "by 3 of its 3 possible donor atoms", "distances_Å": {"Ru–C": [2.17, 2.24, 2.265]}, "sum_of_those_bonds'_orders": 1.1, "ligand's_intrinsic_charge_e": -0.26}, {"ligand": "CO", "count": 2, "distances_Å": {"Ru–C": 1.885}, "bond_order": 0.95, "relaxed_force_constant_N_per_m": 292, "ligand's_intrinsic_charge_e": -0.08}], "angles_degrees": {"C–Ru–C": [95], "C–Ru–allyl": [94, 128], "allyl–Ru–allyl": [118]}, "centre's_charge_e": {"intrinsic": 0.67, "Bader": 0.76}, "dipole_moment_D": 2.26, "highest_filled_level_eV": -6.83, "orbital_gap_eV": 6.25, "zero_point_energy_kJ_per_mol": 421.6, "entropy_at_298_K_J_per_mol_K": 446, "strongest_harmonic_infrared_bands_[cm⁻¹,km/mol]": [[524, 60], [603, 65], [626, 56], [2075, 881], [2122, 791]], "atoms_Å": "Ru 0.000 0.000 0.000; C 0.137 -2.195 -0.428; C -0.136 -1.956 0.930; C 0.762 -1.233 1.740; H 1.150 -2.392 -0.753; H -0.638 -2.640 -1.038; H -1.139 -2.141 1.296; H 0.460 -0.986 2.751; H 1.829 -1.353 1.604; C -2.095 0.435 0.741; C -1.125 1.203 1.413; C -0.296 2.101 0.720; H -2.644 0.864 -0.087; H -2.637 -0.317 1.301; H -0.866 0.943 2.433; H -0.687 2.670 -0.114; H 0.518 2.571 1.257; C 1.815 0.224 -0.456; O 2.910 0.414 -0.720; C -0.652 0.472 -1.705; O -1.040 0.705 -2.753"}}, {"species": "Ru(allyl)(CO)2", "name": "(allyl)dicarbonylruthenium", "formula": "C5H5O2Ru", "spin": "doublet", "⟨S²⟩_in_ωB97M-V": 0.755, "spins_tried": ["doublet", "quartet"], "starts_relaxed": {"by the learned potential": 30, "by DFT, until clearly higher": 7}, "in_PBE0-D3(BJ)": {"bonds_to_the_centre": [{"ligand": "allyl", "count": 1, "binds": "by 3 of its 3 possible donor atoms", "distances_Å": {"Ru–C": [2.191, 2.225, 2.225]}, "sum_of_those_bonds'_orders": 1.0, "ligand's_intrinsic_charge_e": -0.33}, {"ligand": "CO", "count": 2, "distances_Å": {"Ru–C": 1.891}, "bond_order": 1.02, "relaxed_force_constant_N_per_m": 292, "ligand's_intrinsic_charge_e": -0.1}], "angles_degrees": {"C–Ru–C": [96], "C–Ru–allyl": [132]}, "centre's_charge_e": {"intrinsic": 0.53, "Bader": 0.7}, "centre's_intrinsic_spin_population": 1.08, "dipole_moment_D": 2.46, "highest_filled_level_eV": -6.97, "orbital_gap_eV": 4.19, "zero_point_energy_kJ_per_mol": 229.1, "entropy_at_298_K_J_per_mol_K": 396, "strongest_harmonic_infrared_bands_[cm⁻¹,km/mol]": [[506, 72], [589, 58], [1555, 17], [2069, 1164], [2130, 782]], "atoms_Å": "Ru 0.000 0.000 0.000; C -0.978 -1.192 1.604; C 0.416 -1.242 1.756; C 1.264 -1.680 0.728; H -1.583 -0.745 2.381; H -1.481 -1.942 0.997; H 0.858 -0.683 2.578; H 2.335 -1.596 0.850; H 0.933 -2.467 0.054; C 1.108 0.581 -1.418; O 1.783 0.908 -2.280; C -1.452 1.138 -0.419; O -2.345 1.805 -0.670"}}, {"species": "allyl", "name": "allyl radical", "formula": "C3H5", "smiles": "[CH2]C=C", "spin": "doublet", "⟨S²⟩_in_ωB97M-V": 0.783}], "notes_on_the_results": {"doubts": ["The reaction energy by ωB97M(2) lies 43 kJ/mol outside the range of ωB97M-V, PBE0-D3(BJ) and r²SCAN-D4. Either side may be wrong, as where one determinant describes a species badly.", "The DFT code warned of allyl in CCSD(T) (reference not lowest), so that method's value is less sure."]}, "run_times": ["search over shapes, conformers and spins, with the learned potential OrbMol-v2, 3 runs (8 to 21 atoms): 24 to 339 s each on 4 vCPUs (AMD EPYC).", "PBE0-D3(BJ) relaxations and vibrations, in the DFT code, 2 runs (13 to 21 atoms): 700 to 786 s each on 8 vCPUs (AMD EPYC).", "single points in four functionals, with PBE0's charges and bond orders, in the DFT code, 2 runs (13 to 21 atoms): 144 to 216 s each on 8 vCPUs (AMD EPYC).", "PBE0-D3(BJ) relaxations and vibrations, in the DFT code (8 atoms): 36 s on 4 vCPUs (AMD EPYC).", "single points in four functionals, with PBE0's charges and bond orders, in the DFT code (8 atoms): 14 s on 4 vCPUs (AMD EPYC).", "PBE0 single points without and with spin–orbit coupling, in the DFT code (21 atoms): 28 s on 8 vCPUs (AMD EPYC).", "CCSD(T) in a triple-zeta basis, and MP2 in a quadruple-zeta one, in the DFT code (21 atoms): 26 s on one H200.", "PBE0 single points without and with spin–orbit coupling, in the DFT code, 2 runs (8 to 13 atoms): 6 to 83 s each on 4 vCPUs (AMD EPYC).", "CCSD(T) in a triple-zeta basis, and MP2 in a quadruple-zeta one, in the DFT code, in which at least one calculation stopped for want of memory (13 atoms): 194 s on 16 vCPUs (AMD EPYC).", "CCSD(T) in a triple-zeta basis, and MP2 in a quadruple-zeta one, in the DFT code (13 atoms): 666 s on 32 vCPUs (AMD EPYC).", "CCSD(T) in a triple-zeta basis, and MP2 in a quadruple-zeta one, in the DFT code, 2 runs (8 atoms): 27 to 34 s each on 8 vCPUs (AMD EPYC).", "PBE0-D3(BJ) single points of the two unrelaxed fragments, in the DFT code (13 atoms): 15 s on 8 vCPUs (Intel Xeon)."]}